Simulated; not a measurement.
{"formula": "LaAgO2", "space_group": "P6_3/mmc", "property": "Bader charges", "method": {"name": "r²SCAN, with Bader's analysis of the density", "program": "our DFT code", "known_error": "In our tests on over 100 crystals, our DFT code's and VASP's mean charges of an element differed by 0.01 e in the median, and by about 0.3 e at most, in perchlorates, where our DFT code's match a calculation with all the electrons."}, "notes": ["A Bader charge is not an oxidation state: in a salt it's usually smaller, and in an alloy it also counts how the atoms share the space.", "Our own script averages the atoms' charges, and gives any maximum of the density on a bond between two like atoms of a non-metal or metalloid to those atoms.", "The remaining notes are on the crystal's structure and ground state.", "r²SCAN puts Cu's and Ag's filled d levels too high, so such a compound's gap is typically 0.8 to 1.5 eV too narrow, and can close."], "values": {"mean_charges_e": {"Ag": 0.44, "La": 2.13, "O": -1.29}, "mean_basin_volumes_Å3": {"Ag": 27.8, "La": 19.5, "O": 15.2}}, "structure": {"cell": {"a": 3.82, "c": 12.306}, "sites": [["Ag", "2c", "1/3", "2/3", 0.25], ["La", "2a", 0, 0, 0], ["O", "4f", "1/3", "2/3", 0.0843]], "relaxed_in": "r²SCAN", "starting_structure": "a calculated one from the Materials Project"}, "ground_state": {"method": "r²SCAN", "program": "our DFT code", "energy_above_hull_meV_per_atom": 23, "magnetic_order": "none"}, "run_times": {"this_property": ["Our DFT code, r²SCAN single point with Bader charges (8 atoms, 300 k-points): 8 s on 4 vCPUs (AMD EPYC)."]}}